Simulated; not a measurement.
{"step": "AlCl3* + CuCl* → AlCl4* + Cu*", "face": "θ-CuAl₂(101)", "about": "Part of a network of reactions for the thermal atomic layer deposition of CuAl2 on itself. The slab was cut from the crystal at rev-vdW-DF2's lattice (a = 6.044, c = 4.870 Å), and is 6.3 Å thick, with its lowest 42% of atoms held and Al and Cu outermost. In rev-vdW-DF2 its surface energy is 20% above that of the lowest face that was tried, (001), at chemical potentials midway between those of the film's equilibria with its two neighbouring solids. In rev-vdW-DF2's tests of this slab with Cl, CO and an adatom, a finer k-mesh than the energies' moved an energy of adsorption by up to 0.03 eV (2.5%), a wider cell (where the site was the same) by 0.01 eV (1.1%), and more held layers by 0.11 eV (10.4%), where the percentages are of those energies' mean size. By rev-vdW-DF2's static energies this ending would take up more Al even at the film's Al-poor limit, so a lone fragment here binds to a face that would probably be partly covered. The film is taken to be this form of the crystal, though it may grow in another, or be amorphous.", "method": "Plane-wave PAW DFT in our DFT code. rev-vdW-DF2 made the structures and vibrations, from starts that learned potentials proposed, and r²SCAN+rVV10, optB88-vdW and RPBE are single points on those structures. optB88-vdW is close kin to rev-vdW-DF2, so their agreement shows little, and RPBE has no dispersion, so it binds large fragments too weakly. A star marks what is adsorbed. Each fragment is alone in its cell on a clean face, where a film that grows is crowded and rough. Energies are electronic, with no zero-point energy unless they say so. The slab is Al48Cu24, with its lowest 30 atoms held, in a cell of 1.41 nm² by 22.5 Å, with a dipole correction. Its k-mesh is 2×2 shifted for structures and 3×3 shifted for energies, which are extrapolated from a Gaussian smearing of 0.2 eV. Each energy had a search for lower electronic states. rev-vdW-DF2's also tested for a magnet, and the other methods have spin only where it found one. Wavenumbers are with the slab held still, so by the reduced mass the stretch of a bond to one of its atoms is too low, by up to about half where that atom is much the lighter. Reactants and products are each at their lowest found, and apart, from runs that aren't among those timed here. For a metal complex that any cycle doses, a whole silane, H2, O2, O3 and N2O, that is only among the forms in which it lands from the gas. Atoms count as bonded within 1.22 times the sum of their covalent radii plus 0.1 Å, and hollows of different stacking aren't told apart.", "search": "The learned potential PET-MAD began 18 scans and 40 guesses with the bonds half made, and refined the lowest, which it also tried at 24 other places. Another learned potential climbed from 32 copies of the lowest tops. DFT tried 3 of the lowest paths, and a lower one may exist. Moves between sites and conformers are taken to be faster than the step. One calculator jumped between all these structures, which is the likely cause of any warning on its trajectory's energy.", "known_errors": ["Against 15 barriers of small molecules on Ru, Rh, Ir and NiAl, derived from measurements (three are those of functionals that match molecular beams, one of them RPBE), the mean absolute error was 0.41 eV (46% of the mean size) in rev-vdW-DF2, 0.50 (55%) in r²SCAN+rVV10, 0.35 (39%) in optB88-vdW and 0.16 (18%) in RPBE. On average rev-vdW-DF2 put the 7 from the gas 0.56 eV (77%) too low, the 5 splittings on the surface 0.29 eV (31%) too low and the 3 recombinations 0.28 eV (22%) too high. In rev-vdW-DF2, 29 differences between them of over 0.2 eV (0.87 on average) were 58% off, and 86% had the right sign. So rev-vdW-DF2 missed our pass mark (0.2 eV and 25%, with differences under 50% off and 85% right in sign). RPBE met it. Trends between faces are barely tested. No measured case had a halogen, a precursor or a large ligand, or was on Mo or a silicide.", "In all 26 whole reactions that were checked against tabulated enthalpies (of metal halides, carbonyls and RuO₄), all four methods put the way from the gaseous precursor to the film too far uphill, by a mean 1.6 to 1.9 eV a molecule (47% to 57% of the mean size). Their spread doesn't show this error, and how it's shared among the steps is unknown.", "A random 162 steps were searched again on PET-MAD alone, about three times as hard and from another seed. In rev-vdW-DF2 its top was over 0.1 eV lower (about 14% of a typical barrier) in 24, and that much higher in 11. Only 10 of the lower ones were converged saddles that lead to the products, and those were at most 0.5 eV lower.", "As a test of the program alone, VASP made r²SCAN+rVV10 single points on the same structures for 1099 steps of smaller fragments without spin. Its barriers differed from our DFT code's by a mean 0.004 eV (0.6% of their mean size), and by at most 0.03."], "outcome": "The top is a saddle that was converged on DFT's forces, with a negative curvature along its mode. DFT relaxations from its two sides gave the structures before and after it. Those could stop at 0.05 eV/Å, so either may be a shelf and no true minimum.", "top_above_the_reactants_eV": {"rev-vdW-DF2": 0.49, "r²SCAN+rVV10": 0.7, "optB88-vdW": 0.49, "RPBE": 0.71, "range": "0.22 eV, 37% of their mean size (0.21 eV without RPBE)"}, "reaction_energy_eV": {"rev-vdW-DF2": 0.39, "r²SCAN+rVV10": 0.57, "optB88-vdW": 0.33, "RPBE": 0.3, "range": "0.27 eV, 68% of their mean size (0.24 eV without RPBE)", "signs": "agree"}, "rates": {"about": "By transition-state theory, at kT/h over the highest in free energy of the top and the two sides, with no tunnelling, diffusion or count of equivalent paths. Where two fragments meet, a constant is per site, and is to be multiplied by both coverages. The adsorbate's atoms vibrate harmonically on a rigid slab, with imaginary modes and those under 50 cm⁻¹ raised to that, which understates the entropy of what is loosely bound.", "°C": [200, 300, 400], "forward": {"rev-vdW-DF2_zero_point_change_to_the_top_eV": -0.01, "rev-vdW-DF2_prefactor_over_the_top_at_300_°C_per_s": "9.6e+11", "log10_rate_constant_per_s": {"rev-vdW-DF2": [6.9, 7.8, 8.4], "r²SCAN+rVV10": [4.7, 6.0, 6.9], "optB88-vdW": [6.9, 7.8, 8.4], "RPBE": [4.5, 5.8, 6.8], "range": [2.4, 2.0, 1.6], "range_without_RPBE": [2.2, 1.8, 1.5]}}, "backward": {"rev-vdW-DF2_zero_point_change_to_the_top_eV": -0.02, "rev-vdW-DF2_prefactor_over_the_top_at_300_°C_per_s": "1.2e+12", "log10_rate_constant_per_s": {"rev-vdW-DF2": [11.2, 11.4, 11.5], "r²SCAN+rVV10": [11.0, 11.2, 11.4], "optB88-vdW": [10.6, 10.9, 11.1], "RPBE": [8.0, 8.7, 9.2], "range": [3.2, 2.7, 2.3], "range_without_RPBE": [0.6, 0.5, 0.4]}}}, "in_rev-vdW-DF2": {"apart": {"AlCl3*": "Al to 1 Al and 1 Cu; Cl to 1 Al", "CuCl*": "Cu to 5 Al and 1 Cu; Cl to 1 Al", "AlCl4*": "Cl to 1 Al (×2)", "Cu*": "Cu to 5 Al and 1 Cu"}, "along_the_path": {"before": {"eV_against_the_top_on_the_structures_mesh": -0.04, "parting_Cu5–Cl6_Å": 2.34, "forming_Al1–Cl6_Å": 3.23, "bonded": "Al to 1 Al and 1 Cu; Cl to 1 Al (×3); Cu to 5 Al and 1 Cu"}, "top": {"eV_against_the_top_on_the_structures_mesh": 0.0, "parting_Cu5–Cl6_Å": 2.72, "forming_Al1–Cl6_Å": 2.56, "bonded": "Al to 1 Al and 1 Cu; Cl to 1 Al (×3); Cu to 5 Al and 1 Cu"}, "after": {"eV_against_the_top_on_the_structures_mesh": -0.04, "parting_Cu5–Cl6_Å": 3.49, "forming_Al1–Cl6_Å": 2.42, "bonded": "Al to 1 Al and 1 Cu; Cl to 1 Al (×3); Cu to 5 Al and 1 Cu"}}, "at_the_top": {"bonds_to_the_slab_Å": {"Al1–Cu(s)": [2.41], "Al1–Al(s)": [3.06], "Cl3–Al(s)": [2.32], "Cl4–Al(s)": [2.35], "Cu5–Al(s)": [2.4, 2.54, 2.59, 2.6, 2.67], "Cu5–Cu(s)": [2.65], "Cl6–Al(s)": [2.42]}, "own_bonds_Å": {"Al1–Cl2": 2.13, "Al1–Cl3": 2.4, "Al1–Cl4": 2.45, "Al1–Cl6": 2.56}, "bader_charge_e": -2.01, "bader_charges_e": {"Al1": 2.1, "Cl2": -0.79, "Cl3": -0.84, "Cl4": -0.85, "Cu5": -0.84, "Cl6": -0.79}, "work_function_eV": {"clean": 4.6, "with_it": 5.18}, "d_band_centre_of_the_bonded_atoms_when_clean_eV": -3.3, "largest_move_of_a_slab_atom_Å": 0.32, "wavenumbers_cm-1": "30i 41 51 63 79 97 111 126 134 138 147 161 171 190 220 250 288 507", "structure_Å": "Al1 0.00 0.00 1.98; Cl2 -0.83 0.64 3.83; Cl3 1.95 -1.38 2.21; Cl4 -1.35 -2.04 1.94; Cu5 0.46 3.85 0.32; Cl6 1.58 2.01 1.98; Cu(s) -0.06 0.16 -0.42; Al(s) 1.71 -1.46 -0.10; Al(s) -1.12 -2.15 -0.39; Al(s) 1.03 4.15 -2.00; Al(s) -1.05 5.65 -0.64; Al(s) 1.97 1.76 -0.40; Cu(s) 3.02 4.09 -0.32; Al(s) 1.63 6.15 0.04; Al(s) -1.47 2.15 0.03"}}, "run_times": ["a search for a fragment's poses with the learned potential PET-MAD (76 atoms): 786 s on 16 vCPUs (Intel Xeon).", "a search for a step's saddles with the learned potential PET-MAD (78 atoms): 1,663 s on 16 vCPUs (Intel Xeon).", "rev-vdW-DF2 search for a saddle and its ends in our DFT code, with the learned potential PET-MAD choosing the steps, 2 runs (78 atoms): 341 to 686 s each on 16 vCPUs (AMD EPYC, Intel Xeon).", "rev-vdW-DF2 relaxation of a slab in our DFT code (72 atoms): 53 s on 16 vCPUs (Intel Xeon).", "rev-vdW-DF2 single point on a slab in our DFT code, with a search for lower electronic states, 3 runs (72 to 78 atoms): 18 to 276 s each on 16 vCPUs (AMD EPYC, Intel Xeon).", "r²SCAN+rVV10 single point on a slab in our DFT code, with a search for lower electronic states, 2 runs (72 to 78 atoms): 117 to 152 s each on 16 vCPUs (AMD EPYC, Intel Xeon).", "optB88-vdW single point on a slab in our DFT code, with a search for lower electronic states, 2 runs (72 to 78 atoms): 28 to 83 s each on 16 vCPUs (AMD EPYC, Intel Xeon).", "RPBE single point on a slab in our DFT code, with a search for lower electronic states, 2 runs (72 to 78 atoms): 21 to 27 s each on 16 vCPUs (AMD EPYC).", "searches for saddles and their ends with a learned potential, and not DFT (78 atoms): 41 s on one shared H100.", "rev-vdW-DF2 force constants of an adsorbate by finite differences in our DFT code (78 atoms): 1,241 s on 16 vCPUs (Intel Xeon)."]}